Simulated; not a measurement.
{"formula": "MgPd6Pt5", "space_group": "Cmmm", "property": "relaxed structure and formation energy", "method": {"name": "r²SCAN", "program": "dft", "known_error": "On alloys and other crystals with few anions or none in our tests, it missed measured formation enthalpies by 0.05 eV per atom and volumes by 1.5% on average. Its competing phases and elements may have used any of our builds. Put on one zero, their energies agreed within 0.13 meV per atom in nine of ten, but about one magnetic run in fifty ended in another state."}, "notes": ["A learned potential took the relaxation's first steps, and DFT finished it. No distortion of lower symmetry was looked for, except any that an order of spins or orbitals brings, so the crystal may be unstable against one.", "The values with spin–orbit coupling rest on a further run, with no atom moved. All the others leave it out.", "The hull is built from a list of measured and predicted phases of these elements, in the same method. Most of those were relaxed by a learned potential and then loosely by DFT, which in a few left the potential's cell as it was.", "In our tests the cohesive energies of 22 transition metals missed by 0.4 eV per atom on average, and a compound carries its elements' errors in proportion.", "The states at the Fermi level are averaged over about 0.1 eV.", "A label such as Pd1 counts that element's sites, in the structure's order.", "The formation energy is relative to hcp Mg, fcc Pd (ferromagnetic in r²SCAN, unlike the real metal; the moments lower that metal by about 10 meV per Pd atom) and fcc Pt.", "Our list of phases has no other structure of this formula, so none was compared."], "structure": {"cell": {"a": 3.943, "b": 11.771, "c": 7.793}, "sites": [["Mg", "2a", 0, 0, 0], ["Pd", "4l", 0, 0.5, 0.2455], ["Pd", "8n", 0, 0.1672, 0.2469], ["Pt", "2d", 0, 0, 0.5], ["Pt", "4i", 0, 0.3355, 0], ["Pt", "4j", 0, 0.3363, 0.5]], "relaxed_in": "r²SCAN", "before_relaxation": {"source": "a calculated one from the Alexandria database", "space_group": "Cmmm", "cell": {"a": 3.977, "b": 11.885, "c": 7.86}, "sites": [["Mg", "2a", 0, 0, 0], ["Pd", "4l", 0, 0.5, 0.2454], ["Pd", "8n", 0, 0.167, 0.2476], ["Pt", "2d", 0, 0, 0.5], ["Pt", "4i", 0, 0.3348, 0], ["Pt", "4j", 0, 0.3359, 0.5]]}}, "values": {"formation_energy_eV_per_atom": -0.203, "energy_above_hull_meV_per_atom": 31, "cohesive_energy_eV_per_atom": 4.76, "band_gap_eV": 0.0, "states_at_fermi_level_per_eV_per_atom": 1.22, "unenhanced_sommerfeld_coefficient_mJ_per_K2_per_mol_of_atoms": 2.87, "density_g_per_cm3": 15.04, "volume_Å3_per_atom": 15.07, "magnetic_order": "none", "formation_energy_with_spin_orbit_eV_per_atom": -0.203, "band_gap_with_spin_orbit_eV": 0.0, "states_at_fermi_level_with_spin_orbit_per_eV_per_atom": 1.24, "dimensions_of_bonding": 3, "is_polar": false, "nearest_neighbours_Å": {"Pd–Pt": 2.72, "Mg–Pd": 2.75, "Pt–Pt": 2.76}, "neighbours": {"Mg": "8 Pd at 2.75 Å and 4 Pt at 2.76 Å [cuboctahedron]", "Pd1": "6 Pt (2 at 2.72, 2 at 2.77 and 2 at 2.80 Å), 2 Mg at 2.75 Å and 4 Pd at 2.79 Å [cuboctahedron]", "Pd2": "1 Mg at 2.75 Å, 7 Pt (3 at 2.76, 3 at 2.79 and 1 at 2.80 Å) and 4 Pd (2 at 2.77 and 2 at 2.79 Å) [cuboctahedron]", "Pt1": "4 Pt at 2.76 Å and 8 Pd (4 at 2.79 and 4 at 2.80 Å) [cuboctahedron]", "Pt2": "8 Pd (2 at 2.72 and 6 at 2.76 Å), 2 Mg at 2.76 Å and 2 Pt at 2.82 Å [cuboctahedron]", "Pt3": "4 Pt (2 at 2.76 and 2 at 2.83 Å) and 8 Pd (2 at 2.77, 4 at 2.79 and 2 at 2.80 Å) [cuboctahedron]"}, "shortest_distances_of_other_pairs_Å": {"Mg–Mg": 3.94}, "lowest_mixture_of_other_formulas": [{"formula": "MgPd2Pt5", "space_group": "I4/mmm", "share_of_atoms": 0.583, "formation_energy_eV_per_atom": -0.351, "structure_is_from": "Alexandria"}, {"formula": "Pd7Pt", "space_group": "Fm-3m", "share_of_atoms": 0.333, "formation_energy_eV_per_atom": -0.015, "structure_is_from": "Alexandria"}, {"formula": "MgPd6Pt", "space_group": "Fm-3m", "share_of_atoms": 0.083, "formation_energy_eV_per_atom": -0.291, "structure_is_by_analogy": true}], "energy_above_that_mixture_meV_per_atom": 31}, "notes_on_the_results": {"notes": ["The relaxed crystal is itself among the listed phases, one from Alexandria.", "No lower state came from starting with parallel or opposed spins."]}, "run_times": {"relaxation_and_ground_state": ["The learned potential PET-MAD, first guess at the structure, which DFT may not use (12 atoms): 11 s on 4 vCPUs (Intel Xeon).", "r²SCAN single point, 17 runs (12 atoms): from 17 s (240 k-points, light settings) to 73 s (162 k-points, spin-polarised, light settings) on 4 vCPUs (Intel Xeon), summing to 10 min.", "r²SCAN single point, 5 runs: from 11 s (24 atoms, 81 k-points, spin-polarised, light settings) to 32 s (12 atoms, 162 k-points, spin-polarised, light settings) on 16 vCPUs, summing to 1.7 min.", "r²SCAN relaxation, 2 runs (12 atoms): 11 s (540 k-points, 4 steps) and 22 s (240 k-points, 5 steps) on 16 vCPUs.", "r²SCAN single point with band energies (12 atoms, 240 k-points, bands at 204 k-points): 37 s on 16 vCPUs (Intel Xeon).", "r²SCAN single point with density of states (12 atoms, 96 k-points, 768-point k-mesh for the density of states): 17 s on 16 vCPUs (Intel Xeon).", "r²SCAN+SOC single point with density of states (12 atoms, 96 k-points, 768-point k-mesh for the density of states): 47 s on 16 vCPUs (Intel Xeon).", "Together these used 1.7 vCPU-hours."]}}